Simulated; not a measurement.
{"formula": "CdP2", "space_group": "P4_32_12", "property": "band gap", "method": {"name": "HSE06, without phonons or spin–orbit coupling, but for the values that name the coupling", "program": "dft", "known_error": "In our tests on 150 semiconductors to which it gave 1 to 4 eV, HSE06 missed the measured gap by 0.3 eV on average, and was up to about 1 eV too narrow in ionic ones."}, "notes": ["HSE06's band edges were sought on its k-mesh, at points where the ground state's bands lie at or near their edges, and where its own levels pointed to a narrower gap. So a place that symmetry doesn't fix is usually taken from those bands, and is only rough.", "Coordinates of k are in the reciprocal axes of the conventional cell."], "structure": {"cell": {"a": 5.318, "c": 19.835}, "sites": [["Cd", "8b", 0.1264, 0.3478, 0.2016], ["P", "8b", 0.0202, 0.0231, 0.6261], ["P", "8b", 0.1925, 0.7147, 0.4348]], "relaxed_in": "r²SCAN", "starting_structure": "a calculated one from the Materials Project"}, "values": {"band_gap_eV": 2.14, "gap_type": "indirect", "valence_top_at": "near k = (0.27, 0.27, 0)", "conduction_bottom_at": "near k = (0.07, 0.07, 0)", "least_direct_gap_eV": 2.3, "least_direct_gap_at": "near k = (0.04, 0.04, 0)", "band_gap_with_spin_orbit_eV": 2.13}, "measured": ["Measured: band gap 2.02 eV (single crystal, 293 K).", "Measured: band gap 2.06 eV (single crystal, 300 K)."], "ground_state": {"method": "r²SCAN", "program": "dft", "energy_above_hull_meV_per_atom": 0, "band_gap_eV": 1.66, "magnetic_order": "none"}, "notes_on_the_results": {"notes": ["The gap with spin–orbit coupling is HSE06's, less the 0.01 eV that the coupling takes from the gap in r²SCAN on this structure."]}, "run_times": {"this_property": ["HSE06 single point with band energies (24 atoms, 18 k-points, bands at 4 k-points): 2.1 min on 16 vCPUs (AMD EPYC).", "r²SCAN+SOC single point with band energies (24 atoms, 18 k-points, with a search for the band edges): 21 min on 16 vCPUs (AMD EPYC).", "Together these used 6.2 vCPU-hours.", "Of these, the runs added for a study of the band edges with spin–orbit coupling used 5.7 vCPU-hours."]}}